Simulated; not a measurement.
{"formula": "Ba3Zn2In2Sn4", "space_group": "P-3m1", "property": "optical response and colour of a metal", "method": {"name": "r²SCAN", "program": "dft", "known_error": "In our tests on 21 metals, its reflectance near 633 nm missed the measured one by 4 percentage points in the median, but by 19 to 28 in copper, TiN and AuAl₂, and in an earlier test by 38 in VN."}, "notes": ["The spectrum is that of independent particles, without local fields or spin–orbit coupling. The free electrons' damping isn't calculated, but taken as 0.1 eV. The transitions between bands are smeared by 0.1 eV, and their lifetimes, which would smooth peaks and dips, are left out.", "A reflectance is a flat surface's at normal incidence, and the colour is that of its mirror reflection in daylight. They and ε are means over polarisations. The film is free-standing and has that mean ε, and the sunlight is AM1.5G. The sphere is far smaller than the wavelength, and a value for a range is a mean over photon energy. The dip is the lowest clear local minimum from 390 to 750 nm, and its place is only rough."], "caution": "Some of these results are doubtful; see the notes after them.", "structure": {"cell": {"a": 4.772, "c": 18.139}, "sites": [["Ba", "1a", 0, 0, 0], ["Ba", "2c", 0, 0, 0.2708], ["Zn", "2d", "1/3", "2/3", 0.1368], ["In", "2d", "1/3", "2/3", 0.561], ["Sn", "2d", "1/3", "2/3", 0.3916], ["Sn", "2d", "1/3", "2/3", 0.8649]], "relaxed_in": "r²SCAN", "starting_structure": "a calculated one from the Alexandria database"}, "values": {"unscreened_plasma_energy_of_free_electrons_eV": null, "polarisation_of_plasmon_and_onset": "none, as they are those of the mean ε", "lowest_plasmon_eV": null, "interband_onset_eV": null, "reflectance_percent": {"450 nm": 48, "550 nm": 48, "633 nm": 48, "650 nm": 48}, "permittivity_at_633_nm": {"ε1": 6.8, "ε2": 19}, "dip_in_reflectance": {"wavelength_nm": 430, "reflectance_percent": 47}, "interband_ε2": {"0.5 eV": 6.6, "0.75 eV": 6.3, "1 eV": 13, "1.25 eV": 25, "1.5 eV": 26, "2 eV": 19, "3 eV": 15, "5 eV": 6.1}, "colour_CIELAB": {"L*": 75, "a*": -1, "b*": 1, "C*": 2}, "sunlight_absorbed_by_an_opaque_piece_percent": 50, "daylight_through_a_10_nm_film_percent": 23, "width_of_hyperbolic_range_eV": 0.0, "absorption_of_a_small_sphere_in_water_um2_per_um3": {"400 to 700 nm": 13, "700 to 1350 nm": 3.5}, "mean_interband_ε2_from_800_to_2500_nm": 15}, "ground_state": {"method": "r²SCAN", "program": "dft", "energy_above_hull_meV_per_atom": 53, "magnetic_order": "none"}, "notes_on_the_results": {"notes": ["In this method it is a semimetal, whose few free carriers depend on how the Fermi level is smeared. Their plasma energy comes out about 1.2 eV (1.3 across c and 0.7 along c), which is too rough to count as a value, and the plasmon gets none either.", "Up to 8 eV, the mean ε₂ of the transitions between bands has a local peak of 28 at 1.4 eV. It is already over 1 at 0.3 eV, the lowest energy that is looked at, so no onset is given.", "At 633 nm, depending on the polarisation, it reflects 50% across c and 45% along c, a contrast of 5 points.", "The absorption of a small sphere of it in water has no strong, clear peak between 0.5 and 5 eV, but rises to 96 μm² per μm³ by 5 eV. The sphere's plasmon needs ε₁ near −3.5 and a small ε₂.", "From 2.40 eV to 3.60 eV, ε₁ is negative for one polarisation and positive for another, and that is the widest of several such stretches. But to count as hyperbolic it has to be larger in size than ε₂ in both, and no such range is 0.05 eV wide. Within that stretch it comes nearest at 3.40 eV, where ε is −5.0 + 14i across c and 5.2 + 14i along c."]}, "run_times": {"this_property": ["r²SCAN single point with independent-particle optics (11 atoms, 225 k-points, 179 bands, k·p interpolation between the k-points): 2.2 min on 4 vCPUs (AMD EPYC)."]}}